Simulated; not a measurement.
{"formula": "Ag2FeSnSe4", "space_group": "Pmn2_1", "property": "surface energy and band edges", "of": {"face": "(1 0 0)", "termination": "half a plane of Ag2Se2, with FeSnSe2 at 2.04 Å beneath it as cut"}, "method": {"name": "r²SCAN+rVV10 on a slab, with HSE06 for the band edges that are marked so", "program": "dft", "known_error": "Magnets with a gap are untested, and on ten faces of other crystals ionisation energies were on average 0.8 eV too low in r²SCAN and 0.4 eV off in HSE06, and up to 1.7 and 1.1 too low."}, "notes": ["Those differ slightly, which adds to the error of any difference between the runs, and can by itself fail a check.", "The slab was started in the crystal's magnetic order, and no other was tried at the face.", "The band edges given are the crystal's own.", "The surface stress is rough: in our test on one face of a metal, it went from 0.8 to 1.9 N/m with the mesh and the thickness.", "The moments are sizes, for each element's outermost atoms, however deep those lie. Each is within a sphere whose radius is about 0.4 of its atom's shortest bond, so a change in that bond at the face changes the value by that alone.", "The cut leaves half of one plane on each side, and a face that ends in a whole plane can have very different values.", "The cut breaks 3.9 Ag–Se (2.63 to 2.64 Å), 2.0 Fe–Se (2.43 Å) and 2.0 Sn–Se (2.58 Å) bonds per nm², for the two new faces together.", "The slab's atoms weren't shaken in DFT, so any distortion that orders the orbitals at the face may have been missed. In our tests with a U on six faces whose ions have a choice of orbitals, shaking lowered two surface energies, by 12 and 23%.", "The slab is bare and stoichiometric. A learned potential (PET-OMat) chose its cut and starting positions, from which r²SCAN+rVV10 relaxed it, with its middle held. A reconstruction may have been missed.", "The values leave out spin–orbit coupling.", "The remaining notes are on the crystal's structure and ground state.", "r²SCAN+rVV10 can choose the wrong magnetic order, or give one to a crystal that really has none."], "caution": "Some of these results are doubtful; see the notes after them.", "structure": {"cell": {"a": 8.157, "b": 7.322, "c": 6.925}, "sites": [["Ag", "4b", 0.2475, 0.1789, 0], ["Fe", "2a", 0, 0.3353, 0.4763], ["Sn", "2a", 0, 0.6601, 0.9833], ["Se", "2a", 0, 0.3426, 0.8276], ["Se", "2a", 0, 0.6421, 0.3548], ["Se", "4b", 0.2411, 0.1638, 0.3758]], "relaxed_in": "r²SCAN+rVV10", "starting_structure": "a calculated one from the Materials Cloud three-dimensional crystals database, as copied in the data set Massive Atomic Diversity", "slab": {"atoms": 96, "thickness_A": 24.5, "surface_cell": {"a": 6.92, "b": 14.64, "gamma": 90.0}}}, "values": {"surface_energy_J_per_m2": 0.43, "ionisation_energy_eV": 5.6, "electron_affinity_eV": 5.35, "ionisation_energy_hse06_eV": 5.97, "electron_affinity_hse06_eV": 5.02, "work_function_eV": 5.52, "gap_at_face_eV": 0.0, "tensile_surface_stress_averaged_over_directions_N_per_m": 0.7, "outer_atoms_move_out_from_slab_middle_A": {"Se": {"least": -0.21, "greatest": 0.01}, "Ag": {"least": -1.06, "greatest": -0.84}}, "moment_within_spheres_of_topmost_atoms_μB": {"Fe": 3.41}, "their_moment_within_spheres_in_the_crystal_μB": {"Fe": 3.31}}, "ground_state": {"method": "r²SCAN+rVV10", "program": "dft", "energy_above_hull_meV_per_atom": 46, "magnetic_order": "antiferromagnetic"}, "notes_on_the_results": {"notes": ["Relaxing moves Ag atoms by up to 1.4 Å, so the values are of a face that has rearranged, and may no longer end as it was cut.", "The slab has no gap. That may be because its faces have states of their own, but also because its d or f electrons have filled other orbitals than in the crystal, so all its values are doubtful.", "HSE06 was run on a mesh that is coarse for a slab with no gap, so its band edges are less sure.", "The remaining notes are on the crystal's structure and ground state.", "Calculated moments can open a gap as narrow as this crystal's in one that is really a metal, as r²SCAN's do in TaSe₂, though a real gap may also be wider."]}, "run_times": {"this_property": ["The learned potential PET-OMat, first guess at the structure, which DFT may not use (32 atoms): 11 s on 4 vCPUs (AMD EPYC).", "The learned potential PET-OMat, screening and relaxations of candidate slabs, 3 runs (at most 96 atoms): from 48 s (1 face) to 4.3 min (10 faces) on 16 vCPUs, summing to 6.6 min.", "r²SCAN+rVV10 relaxation in a fixed cell, 8 runs (spin-polarised, cell with vacuum): from 91 s (32 atoms, 12 k-points, 6 steps) to 7.8 min (96 atoms, 8 k-points, 7 steps) on 16 vCPUs (AMD EPYC), summing to 41 min.", "r²SCAN+rVV10 relaxation in a fixed cell (96 atoms, 18 k-points, spin-polarised, cell with vacuum, 6 steps): 8.8 min on 32 vCPUs (AMD EPYC).", "r²SCAN+rVV10 single point, 12 runs (spin-polarised, cell with vacuum): from 30 s (32 atoms, 6 k-points) to 15 min (96 atoms, 32 k-points) on 16 vCPUs (AMD EPYC), summing to 53 min.", "r²SCAN+rVV10 single point, 2 runs (32 atoms, spin-polarised): 76 s (60 k-points) and 2.2 min (256 k-points) on 16 vCPUs (AMD EPYC).", "r²SCAN+rVV10 single point (32 atoms, 70 k-points, spin-polarised): 5.1 min on 4 vCPUs (Intel Xeon Platinum 8488C).", "r²SCAN+rVV10 single point with band energies, 5 runs (spin-polarised): from 17 s (32 atoms, 8 k-points, bands at 1 k-point) to 14 min (96 atoms, 10 k-points, bands at 10 k-points, cell with vacuum) on 16 vCPUs (AMD EPYC), summing to 30 min.", "HSE06 single point with band energies, 2 runs (32 atoms, 8 k-points, spin-polarised): 2.4 min (bands at 2 k-points) and 6.4 min (bands at 4 k-points) on 32 vCPUs (AMD EPYC).", "PBEsol+U single point, 2 runs (32 atoms, 4 k-points, spin-polarised): 19 to 40 s each on 4 vCPUs.", "PBEsol+U search for the lowest filling of the orbitals (32 atoms, 4 k-points, spin-polarised, light settings): 64 s on 16 vCPUs (AMD EPYC).", "HSE06 single point with band energies (32 atoms, 8 k-points, bands at 2 k-points, spin-polarised): 12 min on 32 vCPUs (AMD EPYC).", "HSE06 single point, 2 runs (spin-polarised, cell with vacuum): 4.4 min (32 atoms, 6 k-points) and 15 min (64 atoms, 3 k-points) on 16 vCPUs (AMD EPYC).", "HSE06 single point, 2 runs (64 atoms, spin-polarised, cell with vacuum): 9.6 min (3 k-points) and 23 min (6 k-points) on 32 vCPUs (Intel Xeon).", "Together these used 75 vCPU-hours.", "These runs were for 4 cuts of its faces together."]}}